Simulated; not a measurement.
{"subject": "A step of wet etching: the Hf–O bond of Hf(OH)F₂–OHf(OH)₃, attacked in water by HF with H₃O⁺, with 3 further water molecules", "context": "The cluster is a free molecule that stands for one site of HfO₂, with no lattice to hold it. A metal starts with at most four neighbours here, fewer than it has in many solids, and so may react far more easily than its film. Its levels include its uptake of water, which is taken to be fast, so they aren't like for like with a nonmetal's. It can take up only the case's own few waters, which it shares with any second metal, so it may still have too few. The etchant is met in acidified HF. Clusters and etchants are crossed systematically, so this needn't be a workable etch, and one step's rate isn't a film's etch rate.", "cluster_smiles": "[OH][Hf]([OH])([OH])[O:2][Hf:1]([OH])([F])[F]", "etchant_smiles": "[FH:3].[OH3+]", "numbered_atoms": "1 is the centre, 2 leaves it, and 3 or an atom like it attacks. Protons on N, O, S and halogens are free to move, so the names are of the starting forms.", "total_charge": 1, "method": {"search": "A learned potential (OrbMol-v2), with a correction for the solvent that we fitted to DFT, searched at random for the complexes, intermediates and saddles, with protons passing directly or by way of the other molecules. It kept only paths on which the named etchant breaks the named bond, though a water may bind the centre too, and which leave the cluster's other bonds whole. So an attack by another of the molecules, on another bond or on a capping group may be faster. It also left out structures with a further bridge to a metal, which can be much lower. Most of that search ran on a quicker network that we taught to copy the potential, which then refined the lowest. A second search tried more of the waters on each metal, and other ways of sharing them and their protons, at the minima and saddles of the likelier paths, and a third did so again at those that then seemed to decide the barrier. DFT converged those that seemed clearly lower, and ωB97M-V chose among them. B3LYP-D4 binds each of a metal's ligands about 10 kJ/mol more weakly than ωB97M-V. That, and its liking for H₃O⁺, were then allowed for in choosing those forms, the paths and the side wells. All structures are closed shells, so no path by way of radicals, or of the solid's own electrons and holes, was searched.", "structures_and_vibrations": "B3LYP-D4 in PySCF, in a C-PCM continuum of water with SMD's radii (but at least 2 Å for metals), then converged the lowest candidates, followed each saddle downhill to both its ends by relaxations in short steps, and gave the vibrations, by differences of its forces. Its basis is def2-SVP on H to F, and def2-TZVP on heavier atoms without the main groups' f functions, with diffuse functions on N, chalcogens and halogens. Every structure, vibration and energy here is from DFT or beyond. ", "energies": "Final energies are single points by PySCF, in the def2-TZVPD basis with density fitting, in SMD's continuum of water at 25 °C, with SMD18's radii for Br and I and at least 2 Å for each metal. Elements past Kr have def2's scalar-relativistic core potentials, and there is no other relativity, no spin–orbit coupling and no counterpoise correction. The second continuum is C-PCM, with 1.2 times the van der Waals radii (1.32 Å for H, and at least 2.4 Å for metals) and no surface tensions. The values in a vacuum are on the same structures. There most ions with two or more negative charges don't bind their last electrons, which only the basis holds in. CCSD(T) is a composite estimate of its basis limit in a vacuum, with ωB97M-V's solvation energy added: Hartree–Fock in quadruple zeta, MP2's correlation extrapolated from triple and quadruple zeta (both by PySCF), and Psi4's DLPNO-CCSD(T) less its local MP2 in triple zeta, with its normal cut-offs, but for a tight one on pairs and looser ones on triples. The bases are jun-cc-pV(n+d)Z for H, B to F and Al to Cl, cc-pwCVnZ for the d block, and aug-cc-pwCVnZ less its highest diffuse shell for the heavier p block, with core potentials from Cu on. The d block's outer cores and the heavier p block's d shells are correlated, and other cores are frozen. On 14 small reactions of ours, the local approximation was 0.014 eV (0.6% of their mean size) from canonical CCSD(T) on average, and at most 0.04 eV (3%), and bound every complex a little too weakly.", "charges_and_bond_orders": "Charges, Wiberg's bond orders (both in intrinsic atomic orbitals) and frontier levels are ωB97M-V's in SMD. Atoms are numbered by their lines in that point's own structure, and angles are in degrees.", "free_energies": "A free energy adds to each method's energy the zero-point and thermal terms of a rigid rotor and harmonic oscillator, with Grimme's free-rotor entropy for soft modes, at 1 mol/L. Each state is the lowest arrangement that was found for it, with no symmetry number or entropy of conformers, so values are for one bond. Changes of conformer and of hydrogen bonds, the moves of protons away from an intermediate's centre or within the reactants' and products' complexes, and a metal's uptake of water are all taken to be fast.", "barriers_and_rates": "The barrier is the largest rise in free energy along the path, from the separate reactants, their complex, or any intermediate that is reached before that rise's top. B3LYP-D4, with estimated thermal terms, judges which minima off the path are so reached. But where such a minimum seemed deep enough to raise the barrier, and its way in lay within about 30 kJ/mol of that top, ωB97M-V at 25 °C settles it for all methods. Every method's barrier is along the path that is lowest by ωB97M-V, which needn't be its own lowest. Rates are Eyring's, with no tunnelling or recrossing. The continuum is that of pure water at 25 °C at every temperature, which is a rough stand-in for a hot or concentrated bath, and its own entropy is counted in the energy. Bringing molecules together costs a gas's entropy here, so a barrier from the separate reactants probably grows too fast with temperature, by roughly 15 kJ/mol in 100 K, and these rates give no reliable activation energy."}, "known_errors": "These calculations missed their check against measurements, in every method. On 31 measured rates of molecules in water, ωB97M-V's barriers are 13 kJ/mol (17%) off on average, which is over a hundredfold in rate. It orders 49 of 53 clearly different pairs of molecules' rates rightly, but its differences are about as far off as the measured ones are large. Against 19 etch rates of Si, Ge and their compounds, each taken as one site's barrier, it's 27 kJ/mol (30%) off, and orders only 16 of 21 clear pairs rightly, so it doesn't predict selectivities. Its 22 activation energies are 30 kJ/mol (51%) too low on average. No molecule tested an oxidation, fluoride's attack on Si, or any bond of Si or Ge but Si–O, and nothing tested HfO₂, ZrO₂, a low-k film or any III–V compound but AlN. For metals, ωB97M-V's barriers are 15 kJ/mol (29%) too low on average for eight exchanges on dissolved Al and Ga. Against nine etch rates of metals' oxides they are 44 (54%) too low, and order only 8 of 14 clear pairs rightly. In our own tests, three new searches in place of the one, with an earlier and less thorough way of following them up, moved 102 barriers by 4 kJ/mol (6%) on average, 13 of them by over 10, and by at most 26. Converging and vibrating the structures again in a triple-zeta basis on every atom moved 21 smaller cases' barriers by 1.2 kJ/mol (1.4%) on average, and by at most 4. The forces leave out the grid's response. Adding it, on a finer grid, moved 34 structures' free energies by 0.3 kJ/mol on average (0.4% of a typical barrier), and by at most 3.", "separate_reactants": {"about": "The zero of every level is the cluster alone at 1 mol/L, and the etchant together with its waters at 1 mol/L, each in the continuum. That leaves out the coming together of HF and H₃O⁺ from a dilute bath, whose free energy is +21 kJ/mol by ωB97M-V at 1 mol/L, from three waters round each. Its metal has taken up no more water there, so the other levels include any that it then binds.", "cluster": {"centre": "Hf6", "centre's_charge": 1.98, "centre's_neighbours": [{"atoms": "Hf6–O5", "group": "O(Hf), which leaves", "length_ang": 1.943, "bond_order": 0.97, "charge": -0.85, "hydrogen_bonds_accepted": 0}, {"atoms": "Hf6–O7", "group": "OH", "length_ang": 1.971, "bond_order": 0.9, "charge": -0.88, "hydrogen_bonds_accepted": 0, "angle_from_the_leaving_atom": 102}, {"atoms": "Hf6–F8", "group": "F", "length_ang": 1.971, "bond_order": 0.71, "charge": -0.57, "hydrogen_bonds_accepted": 0, "angle_from_the_leaving_atom": 109}, {"atoms": "Hf6–F9", "group": "F", "length_ang": 1.972, "bond_order": 0.71, "charge": -0.57, "hydrogen_bonds_accepted": 0, "angle_from_the_leaving_atom": 110}], "highest_filled_eV": -11.119, "lowest_empty_eV": 0.502, "imaginary_modes_counted_as_real_per_cm": ["1i"]}, "etchant_with_its_waters": {"molecules": "HF + H₃O⁺ + 3 H₂O", "highest_filled_eV": -12.274, "imaginary_modes_counted_as_real_per_cm": ["30i"]}}, "mechanism": "binding first: the metal takes a new group, beside its waters or in place of one, and the bond breaks afterwards", "lowest_path_found": [{"point": "the reactants' complex", "molecules": "Hf₂H₁₄O₉F₂²⁺ + F⁻", "free_energy_at_25_C_kJ_per_mol": {"ωB97M-V": -174.7, "PBE0-D3(BJ)": -138.6, "r²SCAN-D4": -155.4, "LC-ωPBE-D3(BJ)": -170.4, "ωB97M-V in C-PCM": -210.5}, "energy_without_thermal_terms_by_ωB97M-V_kJ_per_mol": -251.7, "centre": "Hf6", "centre's_charge": 1.87, "centre's_neighbours": [{"atoms": "Hf6–O5", "group": "OH(Hf), which leaves", "length_ang": 2.151, "bond_order": 0.48, "charge": -0.8, "hydrogen_bonds_accepted": 0}, {"atoms": "Hf6–O7", "group": "OH₂", "length_ang": 2.238, "bond_order": 0.37, "charge": -0.72, "hydrogen_bonds_accepted": 0, "angle_from_the_leaving_atom": 89}, {"atoms": "Hf6–F8", "group": "F", "length_ang": 1.98, "bond_order": 0.7, "charge": -0.57, "hydrogen_bonds_accepted": 0, "angle_from_the_leaving_atom": 91}, {"atoms": "Hf6–F9", "group": "F", "length_ang": 1.983, "bond_order": 0.71, "charge": -0.56, "hydrogen_bonds_accepted": 0, "angle_from_the_leaving_atom": 169}, {"atoms": "Hf6–O11", "group": "OH₂", "length_ang": 2.23, "bond_order": 0.39, "charge": -0.73, "hydrogen_bonds_accepted": 0, "angle_from_the_leaving_atom": 80}, {"atoms": "Hf6–O14", "group": "OH", "length_ang": 2.032, "bond_order": 0.74, "charge": -0.82, "hydrogen_bonds_accepted": 1, "angle_from_the_leaving_atom": 88}]}, {"point": "saddle 1", "what": "Between the two ends of its descents, Hf6–F10 forms.", "unstable_mode_per_cm": "136i", "that_mode_mostly_changes": ["Hf6–F10"], "free_energy_at_25_C_kJ_per_mol": {"ωB97M-V": -141.0, "PBE0-D3(BJ)": -99.7, "r²SCAN-D4": -123.8, "LC-ωPBE-D3(BJ)": -128.8, "ωB97M-V in C-PCM": -190.6}, "energy_without_thermal_terms_by_ωB97M-V_kJ_per_mol": -216.2, "centre": "Hf6", "centre's_charge": 1.82, "centre's_neighbours": [{"atoms": "Hf6–O5", "group": "O(Hf), which leaves", "length_ang": 1.964, "bond_order": 0.92, "charge": -0.81, "hydrogen_bonds_accepted": 0}, {"atoms": "Hf6–O7", "group": "OH₂", "length_ang": 2.224, "bond_order": 0.39, "charge": -0.71, "hydrogen_bonds_accepted": 0, "angle_from_the_leaving_atom": 85}, {"atoms": "Hf6–F8", "group": "F", "length_ang": 1.983, "bond_order": 0.7, "charge": -0.57, "hydrogen_bonds_accepted": 0, "angle_from_the_leaving_atom": 92}, {"atoms": "Hf6–F9", "group": "F", "length_ang": 1.981, "bond_order": 0.7, "charge": -0.57, "hydrogen_bonds_accepted": 0, "angle_from_the_leaving_atom": 105}, {"atoms": "Hf6–F10", "group": "F", "length_ang": 2.799, "bond_order": 0.12, "charge": -0.67, "hydrogen_bonds_accepted": 2, "angle_from_the_leaving_atom": 73}, {"atoms": "Hf6–O11", "group": "OH₂", "length_ang": 2.337, "bond_order": 0.3, "charge": -0.7, "hydrogen_bonds_accepted": 0, "angle_from_the_leaving_atom": 158}, {"atoms": "Hf6–O14", "group": "OH₂", "length_ang": 2.272, "bond_order": 0.34, "charge": -0.73, "hydrogen_bonds_accepted": 0, "angle_from_the_leaving_atom": 122}], "other_imaginary_modes_counted_as_real_per_cm": ["115i"]}, {"point": "intermediate 1", "what": "an intermediate with the bond whole, and a new group other than water on the metal", "molecules": "Hf₂H₁₂O₈F₃⁺ + H₂O", "free_energy_at_25_C_kJ_per_mol": {"ωB97M-V": -208.6, "PBE0-D3(BJ)": -167.5, "r²SCAN-D4": -187.4, "LC-ωPBE-D3(BJ)": -196.1, "ωB97M-V in C-PCM": -254.5}, "energy_without_thermal_terms_by_ωB97M-V_kJ_per_mol": -288.8, "centre": "Hf6", "centre's_charge": 1.82, "centre's_neighbours": [{"atoms": "Hf6–O5", "group": "O(Hf), which leaves", "length_ang": 1.961, "bond_order": 0.92, "charge": -0.81, "hydrogen_bonds_accepted": 0}, {"atoms": "Hf6–O7", "group": "OH₂", "length_ang": 2.238, "bond_order": 0.38, "charge": -0.71, "hydrogen_bonds_accepted": 0, "angle_from_the_leaving_atom": 85}, {"atoms": "Hf6–F8", "group": "F", "length_ang": 2.012, "bond_order": 0.63, "charge": -0.57, "hydrogen_bonds_accepted": 1, "angle_from_the_leaving_atom": 96}, {"atoms": "Hf6–F9", "group": "F", "length_ang": 1.993, "bond_order": 0.67, "charge": -0.59, "hydrogen_bonds_accepted": 0, "angle_from_the_leaving_atom": 102}, {"atoms": "Hf6–F10", "group": "F", "length_ang": 2.047, "bond_order": 0.54, "charge": -0.59, "hydrogen_bonds_accepted": 1, "angle_from_the_leaving_atom": 98}, {"atoms": "Hf6–O14", "group": "OH₂", "length_ang": 2.299, "bond_order": 0.32, "charge": -0.69, "hydrogen_bonds_accepted": 0, "angle_from_the_leaving_atom": 168}]}, {"point": "saddle 2", "what": "Between the two ends of its descents, H21 moves from O11 to O14 and H27 moves from O14 to O5.", "unstable_mode_per_cm": "527i", "that_mode_mostly_changes": ["O5–H27", "O14–H27"], "free_energy_at_25_C_kJ_per_mol": {"ωB97M-V": -165.0, "PBE0-D3(BJ)": -128.7, "r²SCAN-D4": -151.6, "LC-ωPBE-D3(BJ)": -158.0, "ωB97M-V in C-PCM": -213.3}, "energy_without_thermal_terms_by_ωB97M-V_kJ_per_mol": -237.1, "centre": "Hf6", "centre's_charge": 1.83, "centre's_neighbours": [{"atoms": "Hf6–O5", "group": "O(Hf), which leaves", "length_ang": 2.091, "bond_order": 0.61, "charge": -0.85, "hydrogen_bonds_accepted": 1}, {"atoms": "Hf6–O7", "group": "OH₂", "length_ang": 2.254, "bond_order": 0.36, "charge": -0.72, "hydrogen_bonds_accepted": 0, "angle_from_the_leaving_atom": 84}, {"atoms": "Hf6–F8", "group": "F", "length_ang": 1.99, "bond_order": 0.68, "charge": -0.58, "hydrogen_bonds_accepted": 0, "angle_from_the_leaving_atom": 99}, {"atoms": "Hf6–F9", "group": "F", "length_ang": 2.062, "bond_order": 0.53, "charge": -0.58, "hydrogen_bonds_accepted": 1, "angle_from_the_leaving_atom": 91}, {"atoms": "Hf6–F10", "group": "F", "length_ang": 2.01, "bond_order": 0.65, "charge": -0.6, "hydrogen_bonds_accepted": 0, "angle_from_the_leaving_atom": 166}, {"atoms": "Hf6–O11", "group": "OH", "length_ang": 2.094, "bond_order": 0.62, "charge": -0.85, "hydrogen_bonds_accepted": 1, "angle_from_the_leaving_atom": 86}], "other_changing_bonds": [{"atoms": "O5–H27", "length_ang": 1.344, "bond_order": 0.29}, {"atoms": "O11–H21", "length_ang": 1.468, "bond_order": 0.23}, {"atoms": "O14–H21", "length_ang": 1.055, "bond_order": 0.6}, {"atoms": "O14–H27", "length_ang": 1.119, "bond_order": 0.52}]}, {"point": "intermediate 2", "what": "an intermediate with the bond whole, and a new group other than water on the metal", "molecules": "Hf₂H₁₂O₈F₃⁺ + H₂O", "free_energy_at_25_C_kJ_per_mol": {"ωB97M-V": -217.0, "PBE0-D3(BJ)": -176.9, "r²SCAN-D4": -194.5, "LC-ωPBE-D3(BJ)": -209.7, "ωB97M-V in C-PCM": -258.8}, "energy_without_thermal_terms_by_ωB97M-V_kJ_per_mol": -294.0, "centre": "Hf6", "centre's_charge": 1.91, "centre's_neighbours": [{"atoms": "Hf6–O5", "group": "OH(Hf), which leaves", "length_ang": 2.149, "bond_order": 0.49, "charge": -0.81, "hydrogen_bonds_accepted": 0}, {"atoms": "Hf6–O7", "group": "OH₂", "length_ang": 2.217, "bond_order": 0.4, "charge": -0.72, "hydrogen_bonds_accepted": 0, "angle_from_the_leaving_atom": 84}, {"atoms": "Hf6–F8", "group": "F", "length_ang": 1.973, "bond_order": 0.72, "charge": -0.56, "hydrogen_bonds_accepted": 0, "angle_from_the_leaving_atom": 94}, {"atoms": "Hf6–F9", "group": "F", "length_ang": 1.982, "bond_order": 0.71, "charge": -0.57, "hydrogen_bonds_accepted": 0, "angle_from_the_leaving_atom": 170}, {"atoms": "Hf6–F10", "group": "F", "length_ang": 1.997, "bond_order": 0.66, "charge": -0.56, "hydrogen_bonds_accepted": 1, "angle_from_the_leaving_atom": 88}, {"atoms": "Hf6–O14", "group": "OH₂", "length_ang": 2.211, "bond_order": 0.4, "charge": -0.72, "hydrogen_bonds_accepted": 0, "angle_from_the_leaving_atom": 85}]}, {"point": "saddle 3", "what": "Between the two ends of its descents, Hf6–O5 breaks.", "unstable_mode_per_cm": "107i", "that_mode_mostly_changes": ["O5–Hf6"], "free_energy_at_25_C_kJ_per_mol": {"ωB97M-V": -160.1, "PBE0-D3(BJ)": -113.7, "r²SCAN-D4": -137.1, "LC-ωPBE-D3(BJ)": -148.2, "ωB97M-V in C-PCM": -213.8}, "energy_without_thermal_terms_by_ωB97M-V_kJ_per_mol": -236.2, "centre": "Hf6", "centre's_charge": 1.88, "centre's_neighbours": [{"atoms": "Hf6–O5", "group": "OH(Hf), which leaves", "length_ang": 2.899, "bond_order": 0.12, "charge": -0.81, "hydrogen_bonds_accepted": 1}, {"atoms": "Hf6–O7", "group": "OH", "length_ang": 2.065, "bond_order": 0.65, "charge": -0.86, "hydrogen_bonds_accepted": 1, "angle_from_the_leaving_atom": 84}, {"atoms": "Hf6–F8", "group": "F", "length_ang": 1.999, "bond_order": 0.66, "charge": -0.59, "hydrogen_bonds_accepted": 0, "angle_from_the_leaving_atom": 76}, {"atoms": "Hf6–F9", "group": "F", "length_ang": 2.019, "bond_order": 0.6, "charge": -0.56, "hydrogen_bonds_accepted": 1, "angle_from_the_leaving_atom": 71}, {"atoms": "Hf6–F10", "group": "F", "length_ang": 1.973, "bond_order": 0.72, "charge": -0.56, "hydrogen_bonds_accepted": 0, "angle_from_the_leaving_atom": 157}, {"atoms": "Hf6–O11", "group": "OH₂", "length_ang": 2.293, "bond_order": 0.33, "charge": -0.72, "hydrogen_bonds_accepted": 0, "angle_from_the_leaving_atom": 57}, {"atoms": "Hf6–O14", "group": "OH₂", "length_ang": 2.282, "bond_order": 0.35, "charge": -0.68, "hydrogen_bonds_accepted": 0, "angle_from_the_leaving_atom": 129}]}, {"point": "the products' complex", "molecules": "HfH₈O₆ + HfH₆O₃F₃⁺", "free_energy_at_25_C_kJ_per_mol": {"ωB97M-V": -198.0, "PBE0-D3(BJ)": -161.8, "r²SCAN-D4": -181.9, "LC-ωPBE-D3(BJ)": -193.7, "ωB97M-V in C-PCM": -257.0}, "energy_without_thermal_terms_by_ωB97M-V_kJ_per_mol": -265.3, "centre": "Hf6", "centre's_charge": 1.91, "centre's_neighbours": [{"atoms": "Hf6–O5", "group": "OH(Hf), which leaves", "length_ang": 4.184, "bond_order": 0, "charge": -0.81, "hydrogen_bonds_accepted": 1}, {"atoms": "Hf6–O7", "group": "OH₂", "length_ang": 2.189, "bond_order": 0.43, "charge": -0.72, "hydrogen_bonds_accepted": 0}, {"atoms": "Hf6–F8", "group": "F", "length_ang": 1.975, "bond_order": 0.71, "charge": -0.57, "hydrogen_bonds_accepted": 0}, {"atoms": "Hf6–F9", "group": "F", "length_ang": 1.977, "bond_order": 0.7, "charge": -0.57, "hydrogen_bonds_accepted": 0}, {"atoms": "Hf6–F10", "group": "F", "length_ang": 1.975, "bond_order": 0.71, "charge": -0.57, "hydrogen_bonds_accepted": 0}, {"atoms": "Hf6–O11", "group": "OH₂", "length_ang": 2.196, "bond_order": 0.43, "charge": -0.72, "hydrogen_bonds_accepted": 0}, {"atoms": "Hf6–O14", "group": "OH₂", "length_ang": 2.194, "bond_order": 0.43, "charge": -0.72, "hydrogen_bonds_accepted": 0}]}], "barrier": {"at_25_C_kJ_per_mol": {"ωB97M-V": 56.8, "PBE0-D3(BJ)": 63.2, "r²SCAN-D4": 57.4, "LC-ωPBE-D3(BJ)": 61.5, "ωB97M-V in C-PCM": 45.0}, "range_over_the_methods_kJ_per_mol": 18.2, "that_range_as_percent_of_ωB97M-V's_barrier": 32, "by_ωB97M-V_it_runs": "from intermediate 2 to saddle 3", "its_parts_by_ωB97M-V_kJ_per_mol": {"energy_in_a_vacuum": 63.0, "the_continuum": -5.2, "zero_point_energy": -1.7, "thermal_enthalpy": -0.2, "minus_T_times_entropy": 0.9}, "the_same_rise_by_the_structures'_B3LYP-D4_kJ_per_mol": 63.0}, "rates": [{"celsius": 25, "barrier_by_ωB97M-V_kJ_per_mol": 56.8, "log10_of_the_rate_per_second_with_1_mol_per_L_of_etchant_with_its_parts_together": {"ωB97M-V": 2.8, "PBE0-D3(BJ)": 1.7, "r²SCAN-D4": 2.7, "LC-ωPBE-D3(BJ)": 2.0, "ωB97M-V in C-PCM": 4.9}}, {"celsius": 80, "barrier_by_ωB97M-V_kJ_per_mol": 56.9, "log10_of_the_rate_per_second_with_1_mol_per_L_of_etchant_with_its_parts_together": {"ωB97M-V": 4.5, "PBE0-D3(BJ)": 3.5, "r²SCAN-D4": 4.4, "LC-ωPBE-D3(BJ)": 3.8, "ωB97M-V in C-PCM": 6.2}}], "another_path": {"mechanism": "binding first: the metal takes a new group, beside its waters or in place of one, and the bond breaks afterwards", "points": ["the reactants' complex", "saddle 1", "intermediate 1", "saddle 2", "intermediate 2", {"point": "saddle 4", "what": "Between the two ends of its descents, H21 moves from O11 to O5 and H25 moves from O13 to O11.", "unstable_mode_per_cm": "651i", "that_mode_mostly_changes": ["O5–H21", "O11–H21"], "free_energy_at_25_C_kJ_per_mol": {"ωB97M-V": -151.9, "PBE0-D3(BJ)": -120.2, "r²SCAN-D4": -141.2, "LC-ωPBE-D3(BJ)": -149.1, "ωB97M-V in C-PCM": -189.1}, "energy_without_thermal_terms_by_ωB97M-V_kJ_per_mol": -226.7, "centre": "Hf6", "centre's_charge": 1.88, "centre's_neighbours": [{"atoms": "Hf6–O5", "group": "OH(Hf), which leaves", "length_ang": 2.293, "bond_order": 0.34, "charge": -0.76, "hydrogen_bonds_accepted": 1}, {"atoms": "Hf6–O7", "group": "OH₂", "length_ang": 2.228, "bond_order": 0.39, "charge": -0.73, "hydrogen_bonds_accepted": 0, "angle_from_the_leaving_atom": 82}, {"atoms": "Hf6–F8", "group": "F", "length_ang": 2.009, "bond_order": 0.64, "charge": -0.6, "hydrogen_bonds_accepted": 0, "angle_from_the_leaving_atom": 91}, {"atoms": "Hf6–F9", "group": "F", "length_ang": 1.978, "bond_order": 0.72, "charge": -0.56, "hydrogen_bonds_accepted": 0, "angle_from_the_leaving_atom": 175}, {"atoms": "Hf6–F10", "group": "F", "length_ang": 1.983, "bond_order": 0.69, "charge": -0.58, "hydrogen_bonds_accepted": 0, "angle_from_the_leaving_atom": 85}, {"atoms": "Hf6–O14", "group": "OH", "length_ang": 2.07, "bond_order": 0.65, "charge": -0.85, "hydrogen_bonds_accepted": 1, "angle_from_the_leaving_atom": 85}], "other_changing_bonds": [{"atoms": "O5–H21", "length_ang": 1.258, "bond_order": 0.37}, {"atoms": "O11–H21", "length_ang": 1.176, "bond_order": 0.45}, {"atoms": "O11–H25", "length_ang": 1.022, "bond_order": 0.66}, {"atoms": "O13–H25", "length_ang": 1.576, "bond_order": 0.17}]}, {"point": "intermediate 3", "what": "an intermediate with the bond whole, and a new group other than water on the metal", "molecules": "Hf₂H₁₂O₈F₃⁺ + H₂O", "free_energy_at_25_C_kJ_per_mol": {"ωB97M-V": -158.7, "PBE0-D3(BJ)": -125.3, "r²SCAN-D4": -142.7, "LC-ωPBE-D3(BJ)": -152.6, "ωB97M-V in C-PCM": -190.3}, "energy_without_thermal_terms_by_ωB97M-V_kJ_per_mol": -238.4, "centre": "Hf6", "centre's_charge": 1.9, "centre's_neighbours": [{"atoms": "Hf6–O5", "group": "OH₂(Hf), which leaves", "length_ang": 2.372, "bond_order": 0.27, "charge": -0.68, "hydrogen_bonds_accepted": 0}, {"atoms": "Hf6–O7", "group": "OH", "length_ang": 2.063, "bond_order": 0.66, "charge": -0.84, "hydrogen_bonds_accepted": 1, "angle_from_the_leaving_atom": 81}, {"atoms": "Hf6–F8", "group": "F", "length_ang": 2.005, "bond_order": 0.65, "charge": -0.6, "hydrogen_bonds_accepted": 0, "angle_from_the_leaving_atom": 82}, {"atoms": "Hf6–F9", "group": "F", "length_ang": 1.981, "bond_order": 0.69, "charge": -0.57, "hydrogen_bonds_accepted": 0, "angle_from_the_leaving_atom": 88}, {"atoms": "Hf6–F10", "group": "F", "length_ang": 1.962, "bond_order": 0.75, "charge": -0.55, "hydrogen_bonds_accepted": 0, "angle_from_the_leaving_atom": 175}, {"atoms": "Hf6–O11", "group": "OH₂", "length_ang": 2.222, "bond_order": 0.39, "charge": -0.73, "hydrogen_bonds_accepted": 0, "angle_from_the_leaving_atom": 82}]}, {"point": "saddle 5", "what": "Between the two ends of its descents, Hf6–O5 breaks.", "unstable_mode_per_cm": "98i", "that_mode_mostly_changes": ["O5–Hf6"], "free_energy_at_25_C_kJ_per_mol": {"ωB97M-V": -156.4, "PBE0-D3(BJ)": -112.0, "r²SCAN-D4": -135.9, "LC-ωPBE-D3(BJ)": -145.6, "ωB97M-V in C-PCM": -203.4}, "energy_without_thermal_terms_by_ωB97M-V_kJ_per_mol": -228.9, "centre": "Hf6", "centre's_charge": 1.87, "centre's_neighbours": [{"atoms": "Hf6–O5", "group": "OH₂(Hf), which leaves", "length_ang": 2.891, "bond_order": 0.1, "charge": -0.67, "hydrogen_bonds_accepted": 0}, {"atoms": "Hf6–O7", "group": "OH", "length_ang": 2.073, "bond_order": 0.64, "charge": -0.85, "hydrogen_bonds_accepted": 1, "angle_from_the_leaving_atom": 82}, {"atoms": "Hf6–F8", "group": "F", "length_ang": 2.003, "bond_order": 0.65, "charge": -0.6, "hydrogen_bonds_accepted": 0, "angle_from_the_leaving_atom": 80}, {"atoms": "Hf6–F9", "group": "F", "length_ang": 2.027, "bond_order": 0.59, "charge": -0.6, "hydrogen_bonds_accepted": 0, "angle_from_the_leaving_atom": 61}, {"atoms": "Hf6–F10", "group": "F", "length_ang": 1.99, "bond_order": 0.68, "charge": -0.58, "hydrogen_bonds_accepted": 0, "angle_from_the_leaving_atom": 150}, {"atoms": "Hf6–O11", "group": "OH₂", "length_ang": 2.224, "bond_order": 0.41, "charge": -0.71, "hydrogen_bonds_accepted": 0, "angle_from_the_leaving_atom": 67}, {"atoms": "Hf6–O14", "group": "OH₂", "length_ang": 2.248, "bond_order": 0.39, "charge": -0.67, "hydrogen_bonds_accepted": 0, "angle_from_the_leaving_atom": 136}]}, "the products' complex"], "barrier_at_25_C_kJ_per_mol": {"ωB97M-V": 65.1, "PBE0-D3(BJ)": 65.0, "r²SCAN-D4": 58.6, "LC-ωPBE-D3(BJ)": 64.1, "ωB97M-V in C-PCM": 69.7}}, "net_reaction": {"about": "That bond's reaction with the neutral reagent, between separate molecules in the continuum with no explicit water, each at 1 mol/L but for water, which is pure. Against eight measured equilibria, ωB97M-V's net reactions are 28 kJ/mol (109%) too favourable for the four in which HF replaces a borate's OH, and 6 (47%) off on average for the rest. Against the NBS tables (Wagman et al., J. Phys. Chem. Ref. Data 11, Suppl. 2, 1982), ωB97M-V in SMD hydrates a lone HF 14 kJ/mol (43%) too weakly, and a water 4 kJ/mol (16%) too strongly, which by itself makes the side with HF too high.", "smiles": "F + [OH][Hf]([OH])([OH])[O][Hf]([OH])([F])[F] >> [OH][Hf]([F])([F])[F] + [OH][Hf]([OH])([OH])[OH]", "free_energy_at_25_C_kJ_per_mol": {"ωB97M-V": -42.6, "PBE0-D3(BJ)": -39.4, "r²SCAN-D4": -42.6, "LC-ωPBE-D3(BJ)": -45.9, "CCSD(T)": -34.7, "ωB97M-V in C-PCM": -39.4}, "energy_without_thermal_terms_by_ωB97M-V_kJ_per_mol": -19.2}, "other_saddles_or_held_points": {"about": "These are the structures' own B3LYP-D4 energies, with no thermal terms, above the reactants' complex. None is on the paths above.", "list": [{"between": ["the reactants' complex", "intermediate 2"], "is_a_saddle": true, "energy_kJ_per_mol": 44.3, "changing_bonds_ang": ["Hf–F 2.91"]}]}, "starts_in_the_search": 10822, "doubts": ["Some of these results are doubtful; see the notes after them."], "series": ["M(OH)F₂–OM(OH)₃, in which what changes is the element M", "Hf(OH)F₂–OHf(OH)₃ with each etchant"], "structures_ang": {"the separate cluster": ["O 1.683 0.067 -0.685", "Hf -0.242 -0.059 -1.223", "O -0.786 1.502 -2.319", "O -0.652 -1.761 -2.159", "O -1.192 -0.038 0.526", "Hf -0.588 0.004 2.372", "O 1.368 0.144 2.162", "F -1.040 -1.706 3.243", "F -1.284 1.608 3.284", "H 2.404 -0.442 -1.083", "H -0.493 2.421 -2.253", "H -0.869 -1.860 -3.098", "H 1.692 0.121 1.233"], "the reactants' complex": ["O -0.912 -1.354 1.907", "Hf 0.408 0.382 1.506", "O -1.209 1.476 0.983", "O 2.127 -1.046 1.992", "O 0.636 -0.640 -0.373", "Hf -0.821 -1.149 -1.871", "O -1.940 0.722 -1.364", "F 0.278 -2.685 -2.464", "F -2.041 -1.290 -3.428", "F 1.645 2.066 -1.809", "O 0.441 0.277 -3.031", "O 1.789 1.741 0.568", "O 0.661 0.978 3.342", "O -1.891 -2.051 -0.397", "H -1.587 -1.265 2.599", "H -1.727 1.095 -0.441", "H 2.271 -1.867 1.493", "H -1.871 1.460 -1.991", "H -1.893 1.800 1.586", "H 2.382 -1.222 2.912", "H 0.940 1.033 -2.538", "H 0.130 0.629 -3.879", "H 2.036 2.569 1.007", "H 1.737 1.903 -0.491", "H 1.085 1.025 4.206", "H 1.555 -0.739 -0.670", "H -2.854 -2.157 -0.418", "H -1.375 -1.691 1.064"], "saddle 1": ["O -1.387 2.315 -2.599", "Hf -0.717 0.355 -1.562", "O 0.755 0.334 -3.320", "O 0.861 1.727 -0.834", "O 0.169 -1.042 -0.486", "Hf 0.654 -1.575 1.340", "O -1.170 -0.454 1.941", "F -0.306 -3.300 1.156", "F 2.424 -2.449 1.171", "F 2.409 0.469 0.579", "O 0.371 -2.399 3.509", "O -1.871 -0.706 -2.783", "O -2.022 0.878 -0.085", "O 1.634 -0.125 2.790", "H -0.948 2.576 -3.426", "H 0.716 -0.394 -3.963", "H 1.062 0.474 3.296", "H -1.300 -0.044 2.809", "H -1.447 3.122 -2.060", "H 1.291 2.403 -1.380", "H 0.436 -1.832 4.294", "H -0.358 -3.019 3.673", "H 1.694 0.533 -3.176", "H -2.057 -0.723 -3.730", "H -1.606 0.127 1.226", "H -2.959 1.085 -0.207", "H 1.574 1.250 -0.251", "H 2.099 0.413 2.075"], "intermediate 1": ["O -2.455 2.127 -1.550", "Hf -1.276 0.247 -0.978", "O 0.109 0.428 -2.488", "O -0.053 1.934 -0.030", "O -0.266 -1.132 0.012", "Hf 1.577 -1.344 0.650", "O 2.146 -0.823 -1.451", "F 1.114 -1.644 2.584", "F 1.903 -3.281 0.313", "F 1.933 0.621 1.099", "O -1.290 -0.370 3.175", "O -2.666 -0.787 -1.926", "O -2.432 0.482 0.947", "O 3.853 -1.386 0.965", "H -3.402 2.048 -1.753", "H -0.125 0.161 -3.388", "H 4.409 -0.589 0.966", "H 1.431 -0.313 -1.963", "H -2.342 2.970 -1.080", "H 0.264 2.637 -0.619", "H -0.456 -0.858 3.007", "H -1.854 -0.992 3.661", "H 3.010 -0.434 -1.660", "H -3.398 -0.632 -2.534", "H -2.008 0.157 1.800", "H -2.883 1.318 1.146", "H 0.746 1.576 0.437", "H 4.413 -2.119 0.660"], "saddle 2": ["O 0.886 0.975 1.997", "Hf 0.264 1.269 -0.149", "O -0.507 1.949 -1.800", "O 1.599 3.125 0.192", "O -0.770 -0.439 0.061", "Hf -0.364 -2.354 0.799", "O 1.525 -2.143 -0.412", "F -1.924 -2.540 2.020", "F 0.706 -1.569 2.377", "F 0.394 -4.177 1.173", "O -1.428 -3.073 -0.855", "O 1.964 0.388 -0.825", "O -1.209 2.612 0.948", "O -2.433 -0.962 -1.646", "H 1.702 1.389 2.321", "H -0.955 2.437 -2.497", "H 1.179 4.002 0.208", "H 0.893 0.018 2.274", "H 2.320 -2.642 -0.170", "H 2.396 3.212 -0.358", "H -2.149 -1.968 -1.498", "H -1.824 -3.955 -0.894", "H 2.468 0.672 -1.601", "H 1.806 -1.194 -0.626", "H -1.607 3.382 0.510", "H -1.089 2.845 1.883", "H -1.703 -0.564 -0.898", "H -2.137 -0.694 -2.533"], "intermediate 2": ["O -0.125 -0.274 -2.471", "Hf -1.368 -0.414 -0.586", "O -2.972 -0.736 -1.681", "O -2.035 -0.582 1.337", "O 0.630 -0.622 0.217", "Hf 1.688 0.432 1.762", "O -0.143 0.036 2.946", "F 2.554 -1.194 2.468", "F 2.389 1.613 3.192", "F 3.104 0.839 0.413", "O 2.190 0.989 -2.237", "O -1.356 1.634 -0.515", "O -1.034 -2.674 -0.812", "O 0.559 2.203 1.070", "H -0.559 0.021 -3.286", "H -3.411 -1.326 -2.304", "H -0.227 2.063 0.422", "H -0.965 -0.230 2.391", "H 0.763 0.195 -2.413", "H -2.954 -0.450 1.611", "H 2.553 0.923 -1.329", "H 2.891 0.657 -2.818", "H -0.089 -0.563 3.709", "H -1.342 2.155 -1.331", "H -0.467 -3.142 -0.177", "H -1.800 -3.247 -0.978", "H 1.211 -1.209 -0.294", "H 0.314 2.904 1.694"], "saddle 3": ["O 2.609 2.131 0.262", "Hf 1.064 1.595 -0.801", "O -0.227 1.495 1.031", "O -0.962 1.211 -1.757", "O 1.167 -0.454 -0.710", "Hf -0.936 -2.272 0.114", "O -1.580 -0.660 1.232", "F 0.326 -3.432 -0.914", "F -1.493 -1.355 -1.597", "F -2.641 -3.253 -0.030", "O 0.950 -1.914 1.369", "O 0.142 3.695 -0.839", "O 1.829 1.925 -2.615", "O -0.933 -3.774 1.831", "H 3.240 2.433 0.921", "H 0.197 1.689 1.882", "H -1.728 1.759 -1.527", "H -2.521 -0.429 1.198", "H -0.786 0.641 1.152", "H -1.253 0.264 -1.731", "H 0.818 -1.491 2.234", "H 1.371 -1.236 0.771", "H 0.638 4.403 -1.283", "H -0.189 4.069 -0.005", "H 1.380 1.853 -3.468", "H 1.602 -0.936 -1.430", "H -1.752 -4.208 2.119", "H -0.331 -3.748 2.592"], "the products' complex": ["O 1.243 -1.337 -0.663", "Hf 1.505 0.247 0.612", "O 3.055 1.094 -0.861", "O 1.810 2.201 1.809", "O 0.025 -0.418 1.854", "Hf -2.939 -1.098 -1.020", "O -1.605 0.472 -1.757", "F -3.297 -1.443 -2.931", "F -3.808 -2.754 -0.378", "F -4.517 0.058 -0.746", "O -1.094 -2.282 -0.892", "O 3.117 -0.319 1.651", "O 0.239 1.524 -0.416", "O -2.339 -0.370 0.961", "H 1.806 -1.502 -1.433", "H 2.835 1.817 -1.471", "H 1.080 2.837 1.881", "H -0.848 0.934 -1.203", "H -1.380 -0.408 1.349", "H 2.232 2.162 2.683", "H -0.132 -1.902 -0.822", "H -1.094 -3.165 -0.490", "H -2.810 0.355 1.400", "H 3.869 0.125 2.063", "H -1.364 0.530 -2.695", "H 0.253 2.490 -0.440", "H 0.167 -1.036 2.585", "H 3.992 1.189 -0.629"], "saddle 4": ["O 0.757 -1.838 -1.256", "Hf -0.122 0.162 -1.634", "O -2.013 -1.138 -1.817", "O 1.567 1.052 -0.956", "O -0.647 -0.085 0.702", "Hf 0.716 -0.635 2.462", "O 2.005 0.936 1.547", "F 0.023 0.917 3.532", "F 2.015 -1.116 3.874", "F -0.778 -1.816 3.016", "O -1.829 2.012 0.943", "O 0.217 0.111 -3.530", "O -1.399 1.760 -1.547", "O 1.581 -1.957 1.125", "H 1.111 -1.966 -0.288", "H -2.028 -2.027 -1.425", "H 2.468 -2.334 1.212", "H 1.978 1.828 1.926", "H 0.303 -2.651 -1.525", "H 2.322 1.281 -1.519", "H -1.241 0.994 0.960", "H -1.289 2.704 1.363", "H 1.895 1.033 0.532", "H 0.363 0.019 -4.476", "H -1.778 2.153 -0.068", "H -1.963 2.061 -2.274", "H -1.372 -0.736 0.714", "H -2.864 -0.725 -1.593"], "intermediate 3": ["O -0.184 -3.380 -1.682", "Hf -0.118 -1.487 -1.163", "O -2.087 -1.153 -0.721", "O 2.143 -1.508 -0.983", "O 0.284 0.966 -0.266", "Hf -1.041 2.073 1.361", "O -0.829 0.242 2.287", "F -1.149 3.458 -0.085", "F 0.627 2.854 2.092", "F -2.269 2.922 2.634", "O -2.701 1.126 0.227", "O -0.040 -0.517 -2.874", "O 0.176 -1.694 1.014", "O 2.805 0.623 0.504", "H -0.202 -3.799 -2.553", "H -2.614 -1.827 -0.266", "H 2.555 -0.777 -0.453", "H -1.416 -0.041 3.004", "H 1.239 0.926 0.043", "H 2.653 -1.587 -1.806", "H -2.498 0.200 -0.175", "H -3.165 1.643 -0.450", "H 3.476 1.267 0.223", "H 0.282 0.314 -3.246", "H -0.228 -0.931 1.590", "H 1.053 -1.900 1.372", "H 0.302 1.492 -1.085", "H 2.944 0.494 1.457"], "saddle 5": ["O -0.734 -3.156 -2.387", "Hf -0.166 -1.345 -1.823", "O -1.954 -0.542 -1.261", "O 2.086 -1.778 -1.873", "O 0.593 0.670 -0.838", "Hf -0.222 1.605 1.773", "O -0.523 -0.423 2.087", "F 0.132 3.352 0.861", "F 1.716 1.079 1.492", "F -1.662 2.197 3.012", "O -1.908 1.472 0.330", "O 0.116 -0.475 -3.573", "O 0.200 -2.004 0.250", "O 0.836 2.209 3.663", "H -0.803 -3.544 -3.270", "H -2.773 -1.057 -1.236", "H 2.616 -1.792 -1.059", "H 0.972 -2.522 0.523", "H 1.456 0.643 -0.379", "H 2.624 -1.328 -2.545", "H -2.798 1.651 0.672", "H -1.973 0.665 -0.297", "H 0.430 2.783 4.333", "H 0.780 -0.011 -4.096", "H -1.406 -0.722 2.351", "H -0.068 -1.376 1.032", "H 0.636 1.424 -1.450", "H 1.799 2.326 3.708"]}, "notes_on_the_results": {"doubts": ["For saddle 1: a further imaginary mode of 115i cm⁻¹ remained, though it was pushed along that mode and relaxed again."]}, "run_times": ["search by a learned potential (OrbMol-v2) plus a model of solvation (28 atoms): 796 s on 32 vCPUs (AMD EPYC).", "convergence of saddles, with the descents to their ends, by B3LYP-D4 in C-PCM water, in PySCF, 11 runs (28 atoms): 547 to 1,236 s each on 16 vCPUs (AMD EPYC, Intel Xeon).", "relaxation of the lowest candidates by B3LYP-D4 in C-PCM water, in PySCF, 6 runs (28 atoms): 440 to 847 s each on 16 vCPUs (AMD EPYC, Intel Xeon).", "search by a learned potential (OrbMol-v2) plus a model of solvation, 5 runs (13 to 28 atoms): 125 to 2,065 s each on 16 vCPUs (AMD EPYC, Intel Xeon).", "vibrations by B3LYP-D4 in C-PCM water, in PySCF, 12 runs (28 atoms): 692 to 2,033 s each on 32 vCPUs (AMD EPYC, Intel Xeon).", "def2-TZVPD single points in PySCF, in four functionals in SMD water, and in ωB97M-V also in C-PCM and a vacuum, 16 runs (28 atoms): 740 to 1,399 s each on 8 vCPUs (AMD EPYC, Intel Xeon).", "relaxation of the lowest candidates by B3LYP-D4 in C-PCM water, in PySCF (13 atoms): 387 s on 8 vCPUs (AMD EPYC).", "vibrations by B3LYP-D4 in C-PCM water, in PySCF (13 atoms): 261 s on 16 vCPUs (AMD EPYC).", "relaxation of the lowest candidates by B3LYP-D4 in C-PCM water, in PySCF, 8 runs (2 to 15 atoms): 12 to 189 s each on 4 vCPUs (AMD EPYC, Intel Xeon).", "vibrations by B3LYP-D4 in C-PCM water, in PySCF, 4 runs (2 to 15 atoms): 7 to 311 s each on 4 vCPUs (AMD EPYC, Intel Xeon).", "search by a learned potential (OrbMol-v2) plus a model of solvation, 3 runs (2 to 9 atoms): 11 to 290 s each on 4 vCPUs (AMD EPYC).", "def2-TZVPD single points in PySCF, in four functionals in SMD water, and in ωB97M-V also in C-PCM and a vacuum, 5 runs (2 to 15 atoms): 11 to 472 s each on 4 vCPUs (AMD EPYC)."]}